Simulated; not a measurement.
{"title": "A matched pair for the selective deposition of Ru: RuCp₂, with no inhibitor, on Ru(0001) and on fluorinated HfO₂", "precursor": "RuCp₂ [bis(cyclopentadienyl)ruthenium]", "co-reactant": "H₂ [hydrogen]", "series": ["Selective deposition: each precursor, with no inhibitor, on two surfaces. The first is bare Ru(0001), and the second is amorphous HfO₂ with 6.7 F per nm²", "Selective deposition: RuCp₂ [bis(cyclopentadienyl)ruthenium], with no inhibitor, on two surfaces. The first is bare Ru(0001), and the second is each member in turn"], "method": "Plane-wave PAW DFT, on periodic slabs. Learned potentials quenched any glass and proposed the poses and paths, and r²SCAN+rVV10 refined the lowest, so it gives the structures, bond lengths and charges. The other functionals' energies are single points on those structures, with hybrids only where the slab has a gap. A lower pose or path may exist, and only a few sorts of first reaction were searched.", "known_errors": "Such calculations failed our test of whether they predict a measured selectivity. A kinetic rule, which we fixed beforehand, turned their energies into a call of growth on one surface, on the other, or with no selectivity. It was right for 22 of 50 published cases (44%), where always saying “no selectivity” is right for 25. Of the 25 selective cases it got 6 and had 3 backwards, and it called 9 of the other 25 selective. Where all the functionals agreed it was right for 19 of 38. On 24 further cases it got 11, as does that same guess. This tests the slabs, the energies and that rule together, and says nothing of any one energy's accuracy. The simpler comparisons of rates that are given here weren't tested themselves, and neither they nor the methods' agreement should be read as a forecast of whether or where a film grows. Each surface is one small, ideal patch, which is taken to stay as it is. A rate is that of the most reactive site that was found, however scarce, so a face with few such sites can seem as reactive as one with many. Steps, grain boundaries, dirt, later reactions, the precursor's decomposition in the gas and the growth of nuclei are left out, so a ratio of first steps' rates isn't a film's selectivity. This method's transition states missed our check against measurements: r²SCAN+rVV10 put 18 of 19, mostly of small molecules on silicon and metals, lower against the gas than experiments do, and was off by 0.38 eV on average (76% of their mean size, or 3.7 decades in a rate at 250 °C), and rev-vdW-DF2 by 0.30 eV (59%). A second check judged r²SCAN+rVV10's mean errors by pass marks that we fixed beforehand. Its measurements are mostly of small molecules, and its desorptions mostly of weakly bound ones, near 200 K. The 55 free-energy barriers to desorption from metals were 22% off, mostly too high, which passes, but is no better than guessing one value for all (rev-vdW-DF2 was 30% off, mostly too low, and misses). Without Au and Ag r²SCAN+rVV10's error is 32%, which would miss. The 31 on bare oxides and graphite were 18% off, which passes (rev-vdW-DF2 was 29% off, and misses). The 20 prefactors of desorption were 1.5 decades off, mostly too high, which only just passes, but is no better than guessing one value for all. The 16 free-energy barriers to a first reaction on metals were 26% off, mostly too low, which misses (rev-vdW-DF2 was 26% off, mostly too low, and misses). The 14 free-energy barriers to a layer's decomposition on metals were 51% off, mostly too high, which misses, and is no better than guessing one value for all (rev-vdW-DF2 was 50% off, and misses). The worst was four times too high, in a perfect layer that left its fragments no free site, and 3 more layers gave no value. The 10 chances that a precursor reacts at a collision were 4.2 decades off, too high in 8, which misses, and is no better than guessing one value for all (rev-vdW-DF2 was 4.0 decades off, too high in 8, and misses). About half of those references are our estimates from the dose that saturates a face, whereas the calculation is for its best site. The 12 chances that H₂ or CH₄ reacts at a collision with a metal were 1.6 decades off, too high in 12, which passes (rev-vdW-DF2 was 1.0 decades off, too high in 10, and passes). The 43 full layers' densities were 27% off, which misses. On metals the outcome was right for 42 of 43 molecules that react on heating, and 18 of 27 that leave whole, which misses. Another 5 of its slowest cases hadn't ended. No rate was checked for a precursor of Mo, Ru or Hf, on a native oxide, or for any precursor on a layer. The fluorinated HfO₂ slab isn't in its lowest form. The values here count from the slab as it was prepared, unless they say otherwise.", "definitions": "Energies are electronic ones, in eV, with no zero-point term. A binding energy, a top and a reaction energy count from the surface and the molecule apart, and are negative where they lie lower. A reaction's top is its highest saddle, or what stands in for one, and its products may lie higher still. Its barrier is that top above the whole molecule's bound state, as it's given. No barrier was searched between that state and the gas or a path's start, so the desorption barrier is taken as the binding's size. A reaction's values are those of the site where its path was followed, and its product may lie lower at another. A table of the fastest reaction's rates takes each method's own fastest at each temperature. A star marks what is bound to the surface, and ·H a molecule or ligand that has taken up a hydrogen.", "rates": {"about": "Rates are by transition-state theory, from each named method's energies on r²SCAN+rVV10's structures, with a value for each temperature. The spread is the range of the methods' logarithms. rev-vdW-DF2 and optB88-vdW are close kin, so their agreement shows little. Gases are ideal, with their translation, rigid rotation, symmetry number and spin. Calculated vibrations are r²SCAN+rVV10's harmonic ones, of the whole molecule and of the surface's light atoms that it engages. A small imaginary one counts as real, and any under 50 cm⁻¹ is raised to that. Every site is taken to cover 0.2 nm², to match the calculated one, to ignore its neighbours and to trap each molecule that strikes it while it's empty. Desorption follows from that by detailed balance. “At once” marks a constant over kT/h, about 10¹³ s⁻¹, where this theory fails and no spread is given. A reaction's rate is how fast an unreacted site is converted for good, if that were its only reaction. A product can fall back until its by-product leaves, or until a further step uses it up, which is assumed to take a second. Only the time that a site spends unreacted is counted, so a rate can exceed that step's. An H atom that splits off an arriving molecule on a metal is assumed not to return. The rate includes the wait for a molecule, so it can't exceed the collisions, and methods that all reach that limit may still differ on the barrier. Tunnelling, other conformers and a weakly bound molecule's free gliding are left out, so the spread isn't the whole error. These are single steps on an ideal face, and not rates of growth.", "celsius": [150, 250, 350], "pressures_Pa": {"precursor": 10, "co-reactant": 100}}, "surfaces": {"Ru(0001)": {"is": "bare Ru(0001)", "work_function_eV": {"r²SCAN+rVV10": 5.15}}, "fluorinated HfO₂": {"is": "amorphous HfO₂ with 6.7 F per nm²", "note": "This is one patch of 1.2 nm² of one glass, whose sites differ from each other and from other patches'.", "slab's_band_edges_from_the_vacuum_eV": {"r²SCAN+rVV10": {"highest_filled": -7.09, "lowest_empty": -2.74}, "HSE06-D3(BJ)": {"highest_filled": -7.78, "lowest_empty": -2.33}}}}, "precursor_on_the_clean_surfaces": {"Ru(0001)": {"cell": "1.01 nm², 64 atoms before the gas, 3×3 k-points and 510 eV", "doubts": ["Some of these results are doubtful; see the notes after them."], "whole_molecule": {"held_by": "3 bonds between its Ru and the face's Ru and 6 bonds between its C and the face's Ru", "shortest_distances_Å": {"its Ru to the face's Ru": 2.47, "its C to the face's Ru": 2.13}, "its_most_stretched_bond": "Ru–C, by 111%", "bader_charge_of_the_bound_molecule_e": -0.47, "binding_energy_eV": {"r²SCAN+rVV10": -2.71, "rev-vdW-DF2": -2.33, "optB88-vdW": -2.21, "spread": "0.50 eV (18%)"}, "vibrations": "calculated"}, "fastest_reaction_by_r²SCAN+rVV10_at_250_C": {"equation": "RuCp₂ → C₁₀H₉Ru* + H*, by C–H scission", "doubts": ["Some of these results are doubtful; see the notes after them."], "sort": "scission of one of its C–H bonds", "lengths_at_its_top_Å": {"C–H, parting": 1.55}, "bader_charge_of_the_gas's_atoms_at_its_end_e": -0.76, "vibrations": "calculated", "log10_prefactor_per_second_at_250_C": 12.5, "notes_on_the_results": {"doubts": ["By r²SCAN+rVV10 at 250 °C its H could return within a second, so its rate holds only if that H is carried off."]}}, "log10_rate_of_the_fastest_reaction_per_site_per_second": {"r²SCAN+rVV10": [4.2, 4.2, 4.1], "rev-vdW-DF2": [4.2, 4.2, 4.1], "optB88-vdW": [4.2, 4.2, 4.1], "spread": [0.0, 0.0, 0.0]}, "notes_on_the_results": {"doubts": ["The bound molecule comes within 2.9 Å of its periodic image, so its energy includes that contact.", "The bound molecule has a bond far longer than in the gas (Ru–C, by 111%), so it's only loosely called whole. Its binding, and the barriers that count from it, are those of a molecule that has already opened or partly come apart."]}}, "fluorinated HfO₂": {"cell": "1.19 nm², 97 atoms before the gas, 1×1 k-points and 570 eV", "whole_molecule": {"held_by": "no bond or hydrogen bond, going by distances", "shortest_distances_Å": {"its H to the face's Hf": 2.6}, "bader_charge_of_the_bound_molecule_e": 0.07, "binding_energy_eV": {"r²SCAN+rVV10": -1.12, "rev-vdW-DF2": -0.86, "optB88-vdW": -1.14, "HSE06-D3(BJ)": -1.3, "ωB97M-V": -1.21, "spread": "0.44 eV (39%)"}, "vibrations": "calculated", "desorption": {"log10_prefactor_per_second_at_250_C": 16.8, "log10_rate_constant_per_second": {"r²SCAN+rVV10": [4.8, 7.1, 8.7], "rev-vdW-DF2": [7.9, 9.6, 10.8], "optB88-vdW": [4.6, 6.9, 8.5], "HSE06-D3(BJ)": [2.7, 5.4, 7.2], "ωB97M-V": [3.8, 6.3, 8.0], "spread": [5.2, 4.2, 3.6]}}}, "reactions": "None was found, of the sorts that are searched."}}, "co_reactant_on_the_clean_surface": {"Ru(0001)": {"cell": "1.01 nm², 64 atoms before the gas, 3×3 k-points and 510 eV", "doubts": ["Some of these results are doubtful; see the notes after them."], "whole_molecule": {"held_by": "2 bonds between its H and the face's Ru", "shortest_distances_Å": {"its H to the face's Ru": 1.7}, "its_most_stretched_bond": "H–H, by 28%", "bader_charge_of_the_bound_molecule_e": -0.07, "binding_energy_eV": {"r²SCAN+rVV10": -0.68, "rev-vdW-DF2": -0.51, "optB88-vdW": -0.43, "spread": "0.25 eV (37%)"}, "vibrations": "calculated", "desorption": {"log10_prefactor_per_second_at_250_C": 14.7, "log10_rate_constant_per_second": {"r²SCAN+rVV10": [7.1, 8.5, 9.5], "rev-vdW-DF2": [9.1, 10.2, 10.9], "optB88-vdW": [10.1, 11.0, 11.6], "spread": [3.0, 2.5, 2.1]}}}, "fastest_reaction_by_r²SCAN+rVV10_at_250_C": {"equation": "H₂ → H* + H*", "doubts": ["Some of these results are doubtful; see the notes after them."], "sort": "scission of its H–H bond", "lengths_at_its_top_Å": {"H–H, parting": 1.17}, "bader_charge_of_the_gas's_atoms_at_its_end_e": -0.56, "barrier_eV": {"r²SCAN+rVV10": 0.02, "rev-vdW-DF2": 0.03, "optB88-vdW": 0.04, "spread": "0.02 eV"}, "top_eV": {"r²SCAN+rVV10": -0.66, "rev-vdW-DF2": -0.48, "optB88-vdW": -0.38, "spread": "0.28 eV (42%)"}, "reaction_energy_eV": {"r²SCAN+rVV10": -1.38, "rev-vdW-DF2": -1.17, "optB88-vdW": -1.04, "spread": "0.34 eV (25%)"}, "vibrations": "calculated", "notes_on_the_results": {"doubts": ["By r²SCAN+rVV10 at 250 °C its H could return within a second, so its rate holds only if that H is carried off."]}}, "log10_rate_of_the_fastest_reaction_per_site_per_second": {"r²SCAN+rVV10": [6.3, 6.2, 6.2], "rev-vdW-DF2": [6.3, 6.2, 6.2], "optB88-vdW": [6.3, 6.2, 6.2], "spread": [0.0, 0.0, 0.0]}, "notes_on_the_results": {"doubts": ["The bound molecule has a bond far longer than in the gas (H–H, by 28%), so it's only loosely called whole."]}}}, "comparison": {"about": "These are calculated steps on ideal slabs, and no forecast of whether or where a film grows, even where the methods agree. A rule that we built on such steps called 22 of 50 published cases of selective deposition rightly (44%), where always saying “no selectivity” gets 25. What follows comes from the same states as the rates above. The precursor's uptake is how often an empty site gains it for at least a second. Where the bound molecule stays that long, every collision is assumed to count, less any that a calculated saddle before that state turns back. Otherwise it's the collisions times the chance of its likeliest reaction that leaves its central atom there. It has a range where a product can fall back or carry that atom off, or where the whole molecule, if it ignored its neighbours, would fill most sites but leaves within a second, as the further step that uses that state up takes a second or no time. Where r²SCAN+rVV10 has a by-product leave within that second, its calculated exit is the further step, and gives no range.", "at_250_C": "By r²SCAN+rVV10, on Ru(0001) the precursor binds by 2.7 eV and stays, and is assumed to be taken up at every collision, which is an upper limit, as any barrier on its way in is left out. On Ru(0001) its bound state already has a bond far longer than in the gas, and so is partly reacted. On fluorinated HfO₂ the precursor soon desorbs, and has no reaction, as far as our few DFT runs show, that leaves its central atom there."}}